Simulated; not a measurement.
{"formula": "SrRuO3", "space_group": "Pm-3m", "property": "core-level binding energy in X-ray photoemission", "of": {"line": "O 1s"}, "method": {"name": "HSE06 without the valence electrons' spin–orbit coupling, with a core electron lifted to the Fermi level on one atom in a supercell of 40 atoms, and the valence electrons relaxed (ΔSCF)", "program": "dft", "known_error": "In our tests without moments, this calculation in HSE06 missed 25 measured lines of B to Ti by 0.45 eV on average, mostly on the low side."}, "notes": ["The spins were started in the crystal's ferromagnetic order.", "The energies are the calculation's own, with no measured line to set their scale. In the supercell, the DFT code's search for a lower state of the electrons was off. Satellites, vibrations and surfaces are left out.", "The remaining notes are on the crystal's structure and ground state.", "A real form can lie above another if it is made at high pressure or temperature. DFT can also misrank two forms, as r²SCAN puts rutile above anatase, and hcp Co above bcc.", "Without a U, r²SCAN can turn an insulating oxide or halide with moments into a metal.", "r²SCAN can give a metal moments that are too large, or that the real one lacks, and can choose the wrong order."], "caution": "Some of these results are doubtful; see the notes after them.", "values": {"binding_energy_from_the_fermi_level_eV": 528.25, "counted_from": "the Fermi level"}, "structure": {"cell": {"a": 3.938}, "sites": [["Sr", "1a", 0, 0, 0], ["Ru", "1b", 0.5, 0.5, 0.5], ["O", "3c", 0, 0.5, 0.5]], "relaxed_in": "r²SCAN", "starting_structure": "a calculated one from the Materials Project"}, "ground_state": {"method": "r²SCAN", "program": "dft", "energy_above_hull_meV_per_atom": 26, "magnetic_order": "ferromagnetic"}, "notes_on_the_results": {"notes": ["A magnetic oxide or halide that has no gap here may be a false metal, whose orbitals can rearrange throughout the supercell once the hole lowers the symmetry, and so make the hole too cheap. A cell of 20 atoms gives the same cost within 0.3 eV, which shows no sign of such a rearrangement. It doesn't tell whether the real crystal has a gap.", "The remaining notes are on the crystal's structure and ground state.", "The crystal lies 26 meV per atom above another structure of this formula, one from the Materials Project in space group Pnma.", "The ground state leaves out spin–orbit coupling, which is strong on Ru, and can change or remove the moments, and with them the order and any gap."]}, "run_times": {"this_property": ["HSE06 single point (5 atoms, 432 k-points, spin-polarised): 28 s on 16 vCPUs (Intel Xeon).", "HSE06 ΔSCF core-level binding energy from a ground state and a core-hole run (40 atoms, 54 k-points, spin-polarised): 52 min on 32 vCPUs (Intel Xeon).", "HSE06 ΔSCF core-level binding energy from a ground state and a core-hole run (20 atoms, 5×5×5 k-mesh, spin-polarised): 10 min on 16 vCPUs (Intel Xeon).", "r²SCAN single point, 2 runs (5 atoms, spin-polarised): 7 s (432 k-points) and 9 s (500 k-points) on 4 vCPUs (Intel Xeon).", "r²SCAN ΔSCF core-level binding energy from a ground state and a core-hole run (40 atoms, 54 k-points, spin-polarised): 53 s on 16 vCPUs (Intel Xeon).", "Together these used 31 vCPU-hours."]}}